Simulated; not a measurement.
{"material": "Zr₃Cu₄Si₂ on ZnO(10-10)", "family": "contacts to zinc oxide and gallium oxide", "design": {"semiconductor": "ZnO", "face": "(10-10)", "contact": "Zr3Cu4Si2"}, "name": "Zr₃Cu₄Si₂ on ZnO(10-10)", "semiconductor": "ZnO", "semiconductor_face": "(10-10)", "contact": "Zr3Cu4Si2", "contact_structure": "relaxed from COD 1539121", "contact_space_group": "P-62m", "spin": "none, so any magnetic order is left out", "terminating_element": null, "segregated_element": null, "method": "Periodic cells of alternating semiconductor and contact, each with two interfaces and its own orientation of the contact, which takes the strain. The learned potential PET-MAD chose each cell's endings and arrangement. Our DFT code then relaxed all but the semiconductor's middle in r²SCAN (PAW, 480 eV). A barrier joins r²SCAN's Fermi level to the bulk's HSE06 band edges through the electrostatic potential in that middle, with spin–orbit coupling in the valence edge. It and the interface energy are means of the cell's two interfaces. The interface energy is against the bulk semiconductor and the strained contact, whose strain energy is the learned potential's, at the chemical potentials given, which are in the middle of any range that is left free, and against the pure element for any added atoms. That with no reservoir has each cell at the potentials that favour it least, of those that the two crystals allow. A relaxation has settled once its forces are under 0.12 eV/Å and the next step promises under 0.03 eV, or once they are under 0.35 eV/Å and two steps have gained under 0.03 eV.", "check_against_measurements": {"summary": "This method failed its comparison with measurements on such contacts. Against published electron barriers of 28 contacts on ZnO and β-Ga₂O₃, it was 0.57 eV off (root mean square), and 0.28 eV too low on average. The difference between two contacts was 0.75 eV off, which is worse than the 0.25 eV of predicting none, as it makes barriers vary with the metal far more than measured ones do. Compounds and interface energies are unchecked. That comparison came before the search was made to favour stoichiometric faces, and a rerun of most of its cases was still worse than predicting none. The calculated gaps of ZnO and β-Ga₂O₃ are only 2.50 and 4.19 eV, against a measured 3.35 (as quoted in Allen's thesis, University of Canterbury, 2008) and 4.88 (as quoted by Mock et al., Physical Review B 96, 245205, 2017), so hole barriers are probably too low. So these values are this method's, and aren't known to be a real contact's.", "properties": {}}, "notes": ["every interface is clean and at 0 K; the search lets the outer 3 to 4 Å of each crystal mix, which for a reactive metal can take up most or all of the contact, as that may be only 11 Å thick", "the search is short and can miss the lowest arrangement, and the barriers have no image lowering or band bending", "the k-mesh is shifted to leave out the zone's centre, so states at a band's very edge aren't sampled; a negative barrier means that the Fermi level lies in the band, and its size is rough", "VASP supplied the band edges' small steps from the k-mesh to the true extrema, and the spin–orbit shift", "in choosing the cells, any more or less O than a stoichiometric face has was priced at whichever end of the semiconductor's range of chemical potentials favours it least"], "caution": "Some of these results are doubtful; see the notes after them.", "electron_barrier_eV": -0.01, "hole_barrier_eV": 2.5, "hse06_band_gap_eV": 2.5, "interface_energy_J_per_m2": -3.86, "interface_energy_with_no_reservoir_J_per_m2": -0.34, "values_are": "means over the cells", "cells_without_a_result": 0, "barrier_standard_error_eV": 0.27, "barrier_standard_error_is": "from the 0.27 eV by which such a contact's cells usually scatter", "chemical_potentials_against_the_elements_eV": {"Zn": -1.64, "O": -1.64, "Zr": -0.57, "Cu": -0.42, "Si": -0.85}, "cells": [{"contact_face": "(0001)", "contact_strains_percent": [2.3, -4.7], "area_angstrom2": 33.8, "formula": "Cu12O39Si6Zn32Zr12", "electron_barrier_eV": -0.01, "hole_barrier_eV": 2.5, "interface_energy_J_per_m2": -3.86, "rough_electron_barriers_at_the_semiconductors_upper_and_lower_faces_from_the_field_in_its_middle_eV": [-0.06, 0.05], "k_mesh": [6, 6, 1], "largest_force_eV_per_angstrom": 0.101, "relaxation_settled": true, "thickest_mixed_layer_angstrom": 0.5, "contact_atoms": 30, "contact_atoms_over_3.6_angstrom_from_the_semiconductors": 14, "structure_from_the_learned_potential": {"lattice_angstrom": [[3.239, 5.226, 0.0], [-3.239, 5.226, 0.0], [1.102, -0.701, 38.413]], "species": ["Cu", "Si", "Cu", "Si", "Cu", "Zr", "Zr", "O", "Zr", "O", "O", "Zn", "O", "O", "Zn", "Zn", "O", "O", "Zn", "O", "O", "Zn", "Zn", "O", "Zn", "O", "Zn", "Zn", "O", "Zn", "O", "Zn", "O", "Zn", "O", "Zn", "O", "Zn", "O", "Zn", "O", "Zn", "O", "Zn", "O", "Zn", "O", "Zn", "O", "Zn", "O", "Zn", "O", "Zn", "O", "Zn", "O", "Zn", "O", "Zn", "Zn", "O", "O", "O", "Zn", "O", "Zn", "Zn", "Zn", "O", "O", "Zn", "O", "Zn", "O", "O", "O", "Zr", "O", "O", "Zr", "Zr", "Cu", "Si", "Si", "Cu", "Cu", "Cu", "Zr", "Zr", "Zr", "Cu", "Si", "Si", "Cu", "Cu", "Cu", "Zr", "Zr", "Zr", "Cu"], "cartesian_positions_angstrom": [[-1.402, 5.805, -14.864], [0.207, 7.633, -14.746], [-0.558, 1.847, -14.732], [0.312, 4.04, -14.652], [2.686, 4.562, -14.626], [0.86, 5.974, -12.765], [-1.653, 3.751, -12.463], [-0.572, 1.908, -12.416], [1.436, 2.589, -12.346], [-1.272, 5.707, -12.078], [0.19, 7.629, -11.776], [1.635, 4.923, -10.29], [-1.518, 3.577, -10.276], [1.486, 2.88, -10.241], [-1.565, 5.506, -9.947], [0.146, 7.848, -9.456], [-0.119, 0.568, -9.313], [0.193, 5.868, -9.275], [-0.191, 2.552, -9.276], [0.005, 8.436, -7.552], [-0.02, 3.229, -7.46], [-0.023, 10.405, -7.406], [0.034, 5.207, -7.402], [-1.62, 5.838, -6.559], [-1.61, 7.822, -6.569], [1.632, 5.854, -6.493], [1.593, 7.833, -6.517], [1.62, 5.208, -4.626], [1.622, 3.23, -4.703], [-1.62, 5.239, -4.656], [-1.623, 3.26, -4.675], [0.0, 2.62, -3.74], [0.0, 0.64, -3.74], [0.0, 7.846, -3.74], [0.0, 5.866, -3.74], [0.0, 0.008, -1.87], [0.0, 8.479, -1.87], [0.0, 5.233, -1.87], [0.0, 3.253, -1.87], [1.619, 2.62, -0.935], [-1.619, 5.866, -0.935], [-1.619, 2.62, -0.935], [1.619, 5.866, -0.935], [-1.619, 5.233, 0.935], [-1.619, 3.253, 0.935], [1.619, 5.233, 0.935], [1.619, 3.253, 0.935], [0.0, 7.846, 1.87], [0.0, 5.866, 1.87], [0.0, 2.62, 1.87], [0.0, 0.64, 1.87], [0.0, 5.233, 3.74], [0.0, 3.253, 3.74], [0.0, 0.008, 3.74], [0.0, 8.479, 3.74], [-1.619, 2.618, 4.655], [1.619, 5.864, 4.676], [1.618, 2.616, 4.649], [-1.617, 5.862, 4.679], [1.624, 5.205, 6.515], [-1.607, 5.217, 6.521], [1.608, 3.225, 6.546], [-1.625, 3.236, 6.552], [-0.002, 0.624, 7.448], [-0.012, 7.796, 7.421], [0.021, 5.821, 7.486], [-0.007, 2.6, 7.456], [-3.12, 5.176, 9.261], [-0.052, 5.191, 9.34], [-0.046, 8.434, 9.32], [-0.05, 3.209, 9.389], [1.546, 7.822, 10.18], [-1.611, 5.841, 10.228], [-1.657, 7.748, 10.234], [1.696, 5.762, 10.263], [1.662, 3.436, 12.09], [1.212, 7.614, 12.211], [1.877, 5.501, 12.251], [-0.097, 5.281, 12.831], [0.378, 1.378, 12.824], [-0.615, 7.29, 13.363], [-0.44, 3.261, 13.429], [-2.492, 5.071, 13.916], [1.432, 6.746, 15.486], [1.446, 3.464, 15.498], [0.64, 8.947, 15.702], [-0.352, 5.116, 15.747], [0.623, 1.218, 15.852], [-0.479, 7.281, 17.602], [-0.501, 2.942, 17.599], [1.907, 5.109, 17.664], [-1.939, 5.084, 17.732], [1.368, 6.876, 19.66], [1.358, 3.338, 19.648], [0.523, 9.06, 19.699], [-0.307, 5.101, 19.68], [0.531, 1.139, 19.701], [-0.54, 7.251, 21.644], [-0.491, 2.951, 21.679], [1.907, 5.102, 21.713], [-1.963, 5.069, 21.696]]}, "structure_relaxed_in_r2scan": {"lattice_angstrom": [[3.239, 5.226, 0.0], [-3.239, 5.226, 0.0], [1.11, -0.736, 38.334]], "species": ["Cu", "Si", "Cu", "Si", "Cu", "Zr", "Zr", "O", "Zr", "O", "O", "Zn", "O", "O", "Zn", "Zn", "O", "O", "Zn", "O", "O", "Zn", "Zn", "O", "Zn", "O", "Zn", "Zn", "O", "Zn", "O", "Zn", "O", "Zn", "O", "Zn", "O", "Zn", "O", "Zn", "O", "Zn", "O", "Zn", "O", "Zn", "O", "Zn", "O", "Zn", "O", "Zn", "O", "Zn", "O", "Zn", "O", "Zn", "O", "Zn", "Zn", "O", "O", "O", "Zn", "O", "Zn", "Zn", "Zn", "O", "O", "Zn", "O", "Zn", "O", "O", "O", "Zr", "O", "O", "Zr", "Zr", "Cu", "Si", "Si", "Cu", "Cu", "Cu", "Zr", "Zr", "Zr", "Cu", "Si", "Si", "Cu", "Cu", "Cu", "Zr", "Zr", "Zr", "Cu"], "cartesian_positions_angstrom": [[-1.373, 5.85, -14.852], [0.172, 7.677, -14.723], [-0.585, 1.888, -14.654], [0.28, 4.06, -14.629], [2.633, 4.577, -14.644], [0.877, 5.981, -12.748], [-1.663, 3.766, -12.481], [-0.553, 1.908, -12.475], [1.461, 2.633, -12.381], [-1.306, 5.726, -12.071], [0.206, 7.629, -11.772], [1.661, 4.902, -10.313], [-1.525, 3.594, -10.25], [1.499, 2.859, -10.231], [-1.558, 5.54, -9.996], [0.152, 7.849, -9.472], [-0.111, 0.581, -9.303], [0.211, 5.87, -9.283], [-0.189, 2.563, -9.289], [0.008, 8.434, -7.539], [-0.015, 3.231, -7.446], [-0.018, 10.406, -7.434], [0.043, 5.21, -7.44], [-1.612, 5.836, -6.559], [-1.606, 7.816, -6.579], [1.636, 5.851, -6.488], [1.597, 7.829, -6.525], [1.62, 5.205, -4.641], [1.622, 3.226, -4.692], [-1.619, 5.239, -4.675], [-1.624, 3.258, -4.665], [0.0, 2.62, -3.74], [0.0, 0.64, -3.74], [0.0, 7.846, -3.74], [0.0, 5.866, -3.74], [0.0, 0.008, -1.87], [0.0, 8.479, -1.87], [0.0, 5.233, -1.87], [0.0, 3.253, -1.87], [1.619, 2.62, -0.935], [-1.619, 5.866, -0.935], [-1.619, 2.62, -0.935], [1.619, 5.866, -0.935], [-1.619, 5.233, 0.935], [-1.619, 3.253, 0.935], [1.619, 5.233, 0.935], [1.619, 3.253, 0.935], [0.0, 7.846, 1.87], [0.0, 5.866, 1.87], [0.0, 2.62, 1.87], [0.0, 0.64, 1.87], [0.0, 5.233, 3.74], [0.0, 3.253, 3.74], [0.0, 0.008, 3.74], [0.0, 8.479, 3.74], [-1.618, 2.619, 4.674], [1.619, 5.864, 4.664], [1.617, 2.613, 4.666], [-1.617, 5.86, 4.671], [1.629, 5.203, 6.52], [-1.602, 5.22, 6.536], [1.61, 3.224, 6.547], [-1.622, 3.238, 6.552], [-0.001, 0.629, 7.434], [-0.008, 7.794, 7.45], [0.03, 5.82, 7.476], [-0.006, 2.603, 7.49], [-3.13, 5.185, 9.276], [-0.016, 5.2, 9.366], [-0.034, 8.441, 9.319], [-0.044, 3.215, 9.398], [1.55, 7.824, 10.217], [-1.598, 5.866, 10.176], [-1.646, 7.765, 10.282], [1.709, 5.767, 10.284], [1.738, 3.45, 12.095], [1.224, 7.623, 12.208], [1.89, 5.515, 12.303], [-0.096, 5.273, 12.813], [0.398, 1.389, 12.813], [-0.591, 7.303, 13.406], [-0.433, 3.255, 13.443], [-2.383, 5.094, 13.9], [1.41, 6.821, 15.468], [1.393, 3.423, 15.515], [0.565, 9.005, 15.707], [-0.37, 5.118, 15.749], [0.573, 1.191, 15.854], [-0.508, 7.265, 17.562], [-0.539, 2.971, 17.593], [1.918, 5.116, 17.627], [-1.951, 5.098, 17.748], [1.348, 6.878, 19.638], [1.34, 3.333, 19.622], [0.499, 9.058, 19.679], [-0.303, 5.102, 19.651], [0.496, 1.149, 19.704], [-0.553, 7.227, 21.588], [-0.494, 2.963, 21.676], [1.903, 5.096, 21.684], [-1.968, 5.074, 21.695]]}}], "notes_on_the_results": {"notes": ["in cell 1 one or more of the contact's atoms have at least four O neighbours, as in their oxide, which the mixed layer's thickness can miss; the barrier is that of this reacted interface", "in cell 1 the two interfaces together hold much more O than the semiconductor's formula gives, as the search could add and remove atoms; a real contact with less O to draw on could have another barrier", "at electron barriers under 0.37 eV the Fermi level is inside r²SCAN's own conduction band, whose electrons may hold the barrier up", "a negative interface energy may mean that the two crystals gain by reacting, or may come from where a free chemical potential was put in its range. The barrier is that of the arrangements found, and another search could give a different one", "the search could add or remove atoms at the chemical potentials given, as if from a reservoir, and the interface energy includes what that gained; had the two crystals been their only source, with pure elements left over, the same cells would give −0.34 J/m², or less if those elements reacted in turn"]}, "run_times": ["structure search with the learned potential PET-MAD (101 atoms): 543 s on 16 vCPUs (AMD EPYC).", "r²SCAN relaxation in our DFT code (101 atoms): 42 s on 16 vCPUs (AMD EPYC).", "r²SCAN single point in our DFT code (101 atoms): 515 s on 16 vCPUs (AMD EPYC)."]}